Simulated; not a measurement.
{"formula": "Ni21B6Sb2", "space_group": "Fm-3m", "property": "magnetocrystalline anisotropy and orbital moments", "method": {"name": "r²SCAN with spin–orbit coupling, by second variation with a local stand-in for r²SCAN's exchange–correlation kernel in the spins' response", "program": "dft", "known_error": "We haven't tested its orbital moments against measurements."}, "notes": ["Orbital moments are means over a site's atoms, within atomic spheres, in second variation, and positive where parallel to the atom's spin.", "The finest k-mesh has 125 points, with 160 empty bands and a smearing of 0.1 eV.", "An element's sites are numbered as they come in the structure.", "The remaining notes are on the crystal's structure and ground state.", "r²SCAN can give a metal moments that are too large, or that the real one lacks, and can choose the wrong order."], "values": {"anisotropy_constant_MJ_per_m3": null, "spin_magnetisation_T": 0.07, "orbital_moments_μB": {"spins along a": {"Ni1": 0.062, "Ni3": 0.006}}}, "structure": {"cell": {"a": 10.492}, "sites": [["Ni", "4a", 0, 0, 0], ["Ni", "32f", 0.3843, 0.3843, 0.3843], ["Ni", "48h", 0, 0.168, 0.168], ["B", "24e", 0.272, 0, 0], ["Sb", "8c", 0.25, 0.25, 0.25]], "relaxed_in": "r²SCAN", "starting_structure": "a measured one from the Crystallography Open Database"}, "ground_state": {"method": "r²SCAN", "program": "dft", "energy_above_hull_meV_per_atom": 0, "magnetic_order": "ferromagnetic"}, "notes_on_the_results": {"notes": ["Spin–orbit coupling is added to the collinear state by second variation. In r²SCAN the spin moments within atomic spheres are Ni1 0.58, Ni3 0.10 μB.", "The crystal and its order are cubic, so to second order in the coupling no direction is favoured. The fourth-order constant that is left isn't calculated. In a metal it is usually some hundredths of a MJ/m³, but can be much more where an atom has a large orbital moment."]}, "run_times": {"this_property": ["r²SCAN single point with force-theorem magnetic anisotropy (29 atoms, 5×5×5 k-mesh, spin-polarised): 91 s on 16 vCPUs (AMD EPYC)."]}}